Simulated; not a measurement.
{"formula": "K5LiBr6", "space_group": "C2/m", "property": "refractive index and optical absorption", "method": {"name": "r²SCAN+rVV10 by independent particles, moved to HSE06's gap, without excitons, local fields, phonons or spin–orbit coupling", "program": "dft", "known_error": "In our tests on 54 crystals with direct gaps over 1.2 eV, it missed the refractive index measured below the gap by 3% on average, while Abbe numbers were about a quarter too high, and absorption near the edge was often only half the measured."}, "notes": ["The onsets rest on HSE06's gap, which is too narrow in such halides, and leave out excitons, which lower a real edge and so take back part of that error. In our tests on five, that gap lay from 1.5 eV under the measured edge of absorption to 0.3 above it.", "The remaining notes are on the crystal's structure and ground state.", "The gap of a halide in r²SCAN+rVV10 is typically 25 to 35% too narrow, by our tests."], "caution": "Some of these results are doubtful; see the notes after them.", "structure": {"cell": {"a": 7.828, "b": 13.55, "c": 7.802, "beta": 109.62}, "sites": [["K", "2a", 0, 0, 0], ["K", "4g", 0, 0.3279, 0], ["K", "4h", 0, 0.1653, 0.5], ["Li", "2d", 0, 0.5, 0.5], ["Br", "4i", 0.2733, 0, 0.7342], ["Br", "8j", 0.2323, 0.3454, 0.7342]], "relaxed_in": "r²SCAN+rVV10", "starting_structure": "a calculated one from the Alexandria database"}, "values": {"refractive_index_at_long_wavelengths": 1.64, "electronic_permittivity": 2.69, "refractive_index_at_589_nm": 1.66, "birefringence_at_long_wavelengths": 0.0, "birefringence_at_589_nm": 0.0, "abbe_number": 38, "onset_of_direct_absorption_at_1_per_μm_eV": 5.61, "onset_above_band_gap_eV": 0.02, "onset_of_direct_absorption_at_10_per_μm_eV": 6.34, "direct_absorption_at_589_nm_per_μm": 0, "efficiency_of_an_ideal_solar_cell_0.5_μm_thick_by_direct_absorption_percent": 0.0}, "ground_state": {"method": "r²SCAN+rVV10", "program": "dft", "energy_above_hull_meV_per_atom": 34, "magnetic_order": "none"}, "notes_on_the_results": {"notes": ["Every transition is moved up by 0.61 eV, which makes the least direct gap 5.58 eV, as in HSE06. That is also its band gap.", "The transition across r²SCAN+rVV10's least direct gap, at Γ, is allowed: its Kane energy 2|p|²/m is 7.72 eV, as a mean over polarisations. That is summed over the 3 transitions within about 0.03 eV of the lowest.", "The polarisations' onsets lie close together: their spread, from where one reaches 1 per μm to where all do, is 0.02 eV.", "Up to 13 eV, the mean ε₂, smoothed by 0.1 eV, has peaks of 4.7 at 7.9 eV and 4.0 at 10.7 eV.", "Spin–orbit coupling, which is left out, narrows the least direct gap by 0.16 eV, and may move the onsets by as much."]}, "run_times": {"this_property": ["HSE06 single point with band energies (12 atoms, 18 k-points, bands at 4 k-points): 13 s on 16 vCPUs (Intel Xeon).", "r²SCAN+rVV10 single point with independent-particle optics (12 atoms, 36 k-points, 113 bands, k·p interpolation between the k-points): 91 s on 4 vCPUs (Intel Xeon).", "r²SCAN+rVV10 single point with independent-particle optics (12 atoms, 36 k-points, 1 k-point for the optics, 37 empty bands): 29 s on 4 vCPUs (Intel Xeon).", "Together these used 11 vCPU-minutes."]}}